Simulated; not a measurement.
{"formula": "C14H14O7Zn", "space_group": "P2_1", "property": "effective masses", "method": {"name": "r²SCAN+rVV10 without spin–orbit coupling or phonons, as the bare bands' conductivity masses, averaged over each edge's carriers at 300 K", "program": "The DFT code and BoltzTraP2 26.3.1"}, "notes": ["A carrier's mass is the harmonic mean over directions.", "The distance to the next band is the least at one k-point, among the states within 0.1 eV of the edge.", "A density-of-states mass gives the effective density of states at 300 K, and can lie under the conductivity mass where a band isn't parabolic.", "Values are capped at 50 mₑ. A heavier mass is only rough, and the interpolation's noise can make it far too light.", "Coordinates of k are in the reciprocal axes of the conventional cell.", "The remaining notes are on the crystal's structure and ground state.", "The gap in r²SCAN+rVV10 is typically 20 to 30% too narrow, by our tests."], "caution": "Some of these results are doubtful; see the notes after them.", "structure": {"cell": {"a": 5.956, "b": 7.099, "c": 15.706, "beta": 96.25}, "sites": [["Zn", "2a", 0.2161, -0.0194, 0.3415], ["H", "2a", -0.0267, 0.8518, 0.4564], ["H", "2a", 0.0275, 0.9156, 0.762], ["H", "2a", 0.1367, 0.9737, 0.066], ["H", "2a", 0.1394, 0.6827, 0.4442], ["H", "2a", 0.1768, 0.9887, 0.9117], ["H", "2a", 0.3163, 0.5355, 0.3229], ["H", "2a", 0.2895, 0.7927, 0.5991], ["H", "2a", 0.276, 0.9905, 0.6677], ["H", "2a", 0.3689, 0.4201, 0.6788], ["H", "2a", 0.345, 0.0242, 0.5624], ["H", "2a", 0.3575, 0.7265, 0.0019], ["H", "2a", 0.3873, 0.4114, 0.5798], ["H", "2a", 0.4091, 0.7153, 0.8446], ["H", "2a", 0.495, 0.3067, 0.8496], ["C", "2a", 0.0088, 0.9304, 0.8971], ["C", "2a", 0.0347, 0.423, 0.9488], ["C", "2a", 0.0741, 0.3917, 0.1858], ["C", "2a", 0.0673, 0.4308, 0.7941], ["C", "2a", 0.1212, 0.3925, 0.0347], ["C", "2a", 0.1661, 0.3919, 0.8832], ["C", "2a", 0.2517, 0.3446, 0.4224], ["C", "2a", 0.2919, 0.3135, 0.2029], ["C", "2a", 0.3437, 0.3171, 0.0531], ["C", "2a", 0.3872, 0.4035, 0.3501], ["C", "2a", 0.3907, 0.3266, 0.9015], ["C", "2a", 0.3648, 0.9292, 0.6172], ["C", "2a", 0.4257, 0.2777, 0.139], ["C", "2a", 0.4741, 0.2847, 0.9843], ["O", "2a", 0.0677, 0.7944, 0.4161], ["O", "2a", 0.1449, 0.9027, 0.2233], ["O", "2a", 0.1687, 0.1819, 0.4235], ["O", "2a", 0.1862, 0.4943, 0.7396], ["O", "2a", 0.2314, 0.4639, 0.4808], ["O", "2a", 0.3697, 0.2593, 0.2854], ["O", "2a", 0.4696, 0.3814, 0.6354]], "relaxed_in": "r²SCAN+rVV10", "starting_structure": "a measured one from the Crystallography Open Database"}, "values": {"electron_mass_mₑ": 5.4, "electron_masses_by_direction_mₑ": {"along b": 3.2, "along a": 4.2, "normal to the ab plane": "over 50"}, "electron_density_of_states_mass_mₑ": 4.5, "effective_density_of_conduction_states_at_300_K_per_cm3": 2.4e+20, "conduction_bottom_at": "zone-boundary point k = (0.5, 0, 0)", "distance_to_the_next_conduction_band_eV": 0.08, "hole_mass_mₑ": 4.5, "hole_masses_by_direction_mₑ": {"along b": 2.2, "along a": 4.7, "normal to the ab plane": "over 50"}, "hole_density_of_states_mass_mₑ": 4.0, "effective_density_of_valence_states_at_300_K_per_cm3": 2e+20, "valence_top_at": "zone-boundary point k = (0.5, 0, 0)", "distance_to_the_next_valence_band_eV": 0.19}, "ground_state": {"method": "r²SCAN+rVV10", "program": "dft", "energy_above_hull_meV_per_atom": 150, "magnetic_order": "none"}, "notes_on_the_results": {"notes": ["Electrons, whose edge lies at the zone-boundary point k = (0.5, 0, 0): 3.17 mₑ along b, 4.15 along a and 3700 normal to the ab plane, with a harmonic mean of 5.39. Their density-of-states mass, with all bands and valleys, is 4.47 mₑ. At the edge's own wavevector, the next band lies 0.14 eV higher. Among the states within 0.1 eV of the edge, that vertical distance falls to about 0.08 eV.", "Holes, whose edge lies at the zone-boundary point k = (0.5, 0, 0): 2.22 mₑ along b, 4.66 along a and 4000 normal to the ab plane, with a harmonic mean of 4.51. Their density-of-states mass, with all bands and valleys, is 3.96 mₑ. At the edge's own wavevector, the next band lies 0.29 eV lower. Among the states within 0.1 eV of the edge, that vertical distance falls to about 0.19 eV.", "The remaining notes are on the crystal's structure and ground state.", "Its volume ends 6% smaller than in the measured structure from which it began. The calculation leaves out thermal and zero-point expansion."], "on_the_method": {"known_error": "We have no test on bands as narrow as its electrons' and holes', whose masses depend strongly on the functional, and whose real carriers often hop as small polarons."}}, "run_times": {"this_property": ["r²SCAN+rVV10 single point with band energies, 5 runs (72 atoms, 18 k-points): from 11 s (bands at 2 k-points) to 3.6 min (bands at 320 k-points) on 16 vCPUs (AMD EPYC), summing to 8.5 min.", "BoltzTraP2, band interpolation and Boltzmann transport (72 atoms, 4 bands, 177 irreducible k-points): 2 s on 4 vCPUs (AMD EPYC).", "Together these used 2.3 vCPU-hours."]}}